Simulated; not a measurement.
{"formula": "La6Ni2N", "space_group": "P2_1/c", "property": "electric field gradients and quadrupole couplings", "method": {"name": "r²SCAN", "program": "our DFT code", "known_error": "In our tests on 74 crystals, none a known magnet or with a U, 83 quadrupole couplings lay typically 10% from the measured ones, but small ones can be far off, and in four salts with nearly degenerate d orbitals Fe's Mössbauer splittings were mostly 1.6 to 3 times too large."}, "notes": ["The gradients are for atoms at rest. Vzz is the tensor's principal value of largest size. A coupling is the size of eQVzz/h, for the isotope's tabulated quadrupole moment Q (Stone, IAEA, INDC(NDS)-0833, 2021). A site's number counts its element's sites in the structure's order.", "The gradient at Ni is less sure than the known error says. In our repeats of gradients over 0.3 × 10²¹ V/m² that passed our other checks, our DFT code's and VASP's sizes differed by over a quarter at 17 of 48 sites of Ni and 12 of 44 of Ir, against 4% of all others.", "At La1, La2, La3 and Ni, a coarser mesh of k-points may change the gradient by up to a quarter, or by 0.04 × 10²¹ V/m² where it is small.", "The gradients are those of the magnetic state, whose order, uneven filling of the orbitals or slight distortion can give a site a gradient or an asymmetry that the structure's symmetry forbids. Where it makes a site's atoms differ, the largest is given. An NQR line leaves out the hyperfine field of that order, which would split it."], "caution": "The crystal's structure or ground state is in some doubt; see the notes after the results.", "values": {"sites": {"La1": {"Vzz_1e21_V_per_m2": -12.6, "asymmetry": 0.59, "isotope": "139La", "quadrupole_coupling_size_MHz": 62.9, "highest_NQR_line_MHz": 13.0}, "La2": {"Vzz_1e21_V_per_m2": -15.9, "asymmetry": 0.75, "isotope": "139La", "quadrupole_coupling_size_MHz": 79.3, "highest_NQR_line_MHz": 16.0}, "La3": {"Vzz_1e21_V_per_m2": -15.8, "asymmetry": 0.52, "isotope": "139La", "quadrupole_coupling_size_MHz": 78.5, "highest_NQR_line_MHz": 16.3}, "Ni": {"Vzz_1e21_V_per_m2": 7.28, "asymmetry": 0.34, "isotope": "61Ni", "quadrupole_coupling_size_MHz": 28.5, "highest_NQR_line_MHz": 14.5}, "N": {"Vzz_1e21_V_per_m2": -0.75, "asymmetry": 0.48, "Vzz_axis": "at 12° to its shortest bond (to La)", "isotope": "14N", "quadrupole_coupling_size_MHz": 0.371, "highest_NQR_line_MHz": 0.323}}}, "structure": {"cell": {"a": 6.724, "b": 7.109, "c": 12.195, "beta": 123.36}, "sites": [["La", "4e", 0.1034, 0.1814, 0.434], ["La", "4e", 0.251, 0.6662, 0.4351], ["La", "4e", 0.363, 0.0508, 0.2362], ["Ni", "4e", 0.2103, 0.1036, 0.7584], ["N", "2a", 0, 0, 0]], "relaxed_in": "r²SCAN", "starting_structure": "a calculated one from the Alexandria database"}, "ground_state": {"method": "r²SCAN", "program": "our DFT code", "energy_above_hull_meV_per_atom": 15, "magnetic_order": "ferromagnetic", "kind_of_order_is_decided_in_this_method": false}, "notes_on_the_results": {"notes": ["By Löwdin's projections, N's p orbital along the axis of Vzz holds 1.37 electrons, and the two across it 1.35 each on average. These counts move charge from anions to cations, so they compare only between sites with like neighbours, and to about 0.03 electron. In our tests an imbalance of under 0.2 electron followed the gradient poorly.", "The remaining notes are on the crystal's structure and ground state.", "The magnetic order is undecided, since the lowest states are too close to rank with confidence. DFT often gives a metal weak moments that the real one lacks, so this one's may not be real."]}, "run_times": {"this_property": ["Our DFT code, r²SCAN single point with electric field gradients, 2 runs (18 atoms, spin-polarised): 16 min (200 k-points) and 39 min (392 k-points) on 32 vCPUs.", "Our DFT code, r²SCAN single point (18 atoms, 200 k-points, spin-polarised): 13 min on 32 vCPUs (AMD EPYC).", "Together these used 37 vCPU-hours."]}}